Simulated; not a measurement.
{"formula": "In2VBr4", "space_group": "Pbam", "property": "refractive index and optical absorption", "method": {"name": "r²SCAN+U+rVV10 by independent particles, moved to HSE06's gap, without excitons, local fields, phonons or spin–orbit coupling", "program": "dft", "known_error": "We have no test on magnets, and in our tests on 54 other crystals with direct gaps over 1.2 eV, it missed the refractive index measured below the gap by 3% on average."}, "notes": ["In a magnet one shift for all transitions is crude, and those within an ion's own shell, which colour many such crystals, are missing.", "Spin–orbit coupling, which is left out, may change the gap and this spectrum.", "HSE06 can hold up moments and open a false gap in a compound that is really a metal, as many with one d electron or a mixed valence are.", "The onsets share the error of HSE06's gap. In our tests on 44 magnetic insulators of 3d metals, HSE06 missed the measured gap, mostly an edge of absorption, by 0.7 eV on average, and was usually too wide.", "Coordinates of k are in the reciprocal axes of the conventional cell.", "The remaining notes are on the crystal's structure and ground state.", "In our tests on five chlorides and bromides, the gap in r²SCAN with a U was up to 1.5 eV too narrow.", "r²SCAN+U+rVV10 can choose the wrong magnetic order, or give one to a crystal that really has none."], "caution": "Some of these results are doubtful; see the notes after them.", "values": {"refractive_index_at_long_wavelengths": 2.3, "electronic_permittivity": 5.31, "refractive_index_at_589_nm": 2.49, "refractive_index_at_589_nm_by_polarisation": {"along a": 2.5, "along b": 2.47, "along c": 2.48}, "birefringence_at_long_wavelengths": 0.036, "birefringence_at_589_nm": 0.035, "abbe_number": null, "onset_of_direct_absorption_at_1_per_μm_eV": 1.92, "onset_above_band_gap_eV": 0.51, "onset_of_direct_absorption_at_10_per_μm_eV": 2.82, "direct_absorption_at_589_nm_per_μm": 1.2, "efficiency_of_an_ideal_solar_cell_0.5_μm_thick_by_direct_absorption_percent": 14.6}, "structure": {"cell": {"a": 8.9, "b": 11.84, "c": 3.951}, "sites": [["In", "4g", 0.0792, 0.3337, 0], ["V", "2b", 0, 0, 0.5], ["Br", "4g", 0.1734, 0.0775, 0], ["Br", "4h", 0.1441, 0.8064, 0.5]], "relaxed_in": "r²SCAN+U+rVV10 (U = 1 eV on V)", "starting_structure": "a calculated one from the Alexandria database"}, "ground_state": {"method": "r²SCAN+U+rVV10", "program": "dft", "energy_above_hull_meV_per_atom": 23, "magnetic_order": "ferromagnetic", "kind_of_order_is_decided_in_this_method": false}, "notes_on_the_results": {"notes": ["Every transition is moved up by 0.48 eV, which makes the least direct gap 1.42 eV, as in HSE06. That is also its band gap.", "The transition across r²SCAN+U+rVV10's least direct gap, at the zone-boundary point k = (0, 0, 0.5), is forbidden or nearly so: its Kane energy 2|p|²/m is under 0.01 eV. The first transition at that point whose mean Kane energy is 1 eV or more lies 1.20 eV higher.", "Direct absorption that is under 1 per μm, but can still matter in a thick piece, begins at the least direct gap of 1.42 eV.", "Some polarisation reaches 1 per μm at 1.84 eV, and at 2.70 eV all of them do, a spread of 0.86 eV. By axis, it is first reached at 2.38 eV along a, 2.70 eV along b and 1.84 eV along c. In between, the strongest absorption falls back to 1.6 per μm, at 2.52 eV.", "Up to 8 eV, the mean ε₂, smoothed by 0.1 eV, has peaks of 2.2 at 3.0 eV, 5.3 at 4.2 eV and 7.5 at 5.6 eV.", "Light of 589 nm lies above the direct gap, so the index there is the real part of a complex one, which we haven't tested and which can change fast with the wavelength. The mean index rises by 0.1916 from 656 to 486 nm, for an Abbe number of 7.8, which doesn't count, since the crystal absorbs at or near those wavelengths.", "Sunlight (AM1.5G) offers 32.2 mA/cm² above the band gap of 1.42 eV, of which a film 500 nm thick on a mirror, with no reflection at its front, absorbs 14.4. With only the radiative loss of a perfect absorber with that gap, a film's efficiency would be 14.6%.", "The remaining notes are on the crystal's structure and ground state.", "The magnetic order is undecided, since the lowest states are too close to rank with confidence.", "The gap depends on the order: in r²SCAN+U+rVV10 and on the same k-points, another state, with opposed spins and no net moment, has a gap that is 0.16 eV wider."]}, "run_times": {"this_property": ["HSE06 single point with band energies (14 atoms, 24 k-points, bands at 5 k-points, spin-polarised): 49 s on 16 vCPUs (Intel Xeon).", "PBEsol+U single point (14 atoms, 6 k-points, spin-polarised): 12 s on 4 vCPUs (Intel Xeon).", "HSE06 single point (14 atoms, 24 k-points, spin-polarised): 45 s on 16 vCPUs (Intel Xeon).", "r²SCAN+U+rVV10 single point with independent-particle optics (14 atoms, 112 k-points, 56-point k-mesh for the optics, 154 bands, k·p interpolation between the k-points, spin-polarised): 98 s on 16 vCPUs (Intel Xeon).", "r²SCAN+U+rVV10 single point with independent-particle optics (14 atoms, 112 k-points, 1 k-point for the optics, 33 empty bands, spin-polarised): 60 s on 16 vCPUs (Intel Xeon).", "Together these used 68 vCPU-minutes."]}}